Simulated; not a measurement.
{"formula": "CaGeSeO6", "space_group": "P312", "property": "large polarons", "method": {"name": "r²SCAN, by Fröhlich's model and Feynman's solution of it, from the band masses, the Born charges and the vibrations at Γ", "program": "dft", "known_error": "In our tests on six simple semiconductors and halides, the electrons' coupling lay within 20% of the value that follows from measurements in five (listed by Devreese, arXiv:cond-mat/0004497) and was half of it in CuCl (whose measured phonon we took from memory), and holes, edges of d or f bands and compounds of Pb, Bi or Po weren't tested."}, "notes": ["Spin–orbit coupling is left out. Where an edge is made of the levels of Se, other than s levels, it can change that carrier's mass severalfold, and the other values change with the mass.", "Masses are in electron masses, at the polar phonons' energy from each band edge, and α is the Fröhlich coupling. The model leaves out short-range forces, which can trap a carrier whatever its α.", "Here k is in the reciprocal vectors of the cell that is given.", "The remaining notes are on the crystal's structure and ground state.", "The gap in r²SCAN is typically 20 to 30% too narrow, by our tests."], "caution": "Some of these results are doubtful; see the notes after them.", "structure": {"cell": {"a": 4.871, "c": 5.08}, "sites": [["Ca", "1a", 0, 0, 0], ["Ge", "1d", "1/3", "2/3", 0.5], ["Se", "1f", "2/3", "1/3", 0.5], ["O", "6l", 0.3824, 0.0131, 0.7028]], "relaxed_in": "r²SCAN", "starting_structure": "a calculated one from the Open Quantum Materials Database"}, "values": {"electron_frohlich_coupling": 2.1, "electron_polaron_binding_meV": 154, "electron_polaron_mass_m_e": 0.9, "hole_frohlich_coupling": null, "hole_polaron_binding_meV": null, "hole_polaron_mass_m_e": null, "mean_longitudinal_polar_phonon_meV": 71}, "ground_state": {"method": "r²SCAN", "program": "dft", "energy_above_hull_meV_per_atom": 84, "magnetic_order": "none"}, "notes_on_the_results": {"notes": ["ε∞ is 3.40 and ε₀ is 9.78, and 1/ε∞ − 1/ε₀, as a mean over directions, is 0.191. The longitudinal polar modes that screen most lie between 32 and 94 meV.", "Electrons, at Γ: the conductivity mass is 0.60, and α uses ⟨√m⟩² = 0.60. Summed over the polar modes, α is 2.10, and with a mean phonon of 71 meV the length √(ħ/2mω) is 9.4 Å. The polaron is bound by 154 meV, and its mass is 0.90.", "Holes, at a point near k = (0.33, 0, 0): the conductivity mass is 8.2, and α uses ⟨√m⟩² = 11. Summed over the polar modes, α is 8.72, and with a mean phonon of 72 meV the length √(ħ/2mω) is 2.2 Å. The polaron is bound by 786 meV, and its mass is 810. With the band's anisotropy, the coupling is taken to add to the polaron's mass as α = 9.77 would in a round band. By direction and band, the masses run from about 5.3 to 21 or more, so one mass stands for them only roughly. The polaron's binding and mass are unsure, since so strongly coupled a carrier may well trap itself and hop, which a large polaron's model doesn't describe. None of these numbers for the holes counts as a value, since in r²SCAN another valley at a point near k = (0.67, −0.33, 0.22), or a flat stretch of the band, lies within 0.05 eV of their edge, and the model leaves that out."]}, "run_times": {"this_property": ["r²SCAN DFPT Γ-point phonons, permittivity and Born charges with their ground state (9 atoms, 5×5×5 k-mesh, further k-points of its own for the field's response): 27 s on 16 vCPUs (Intel Xeon).", "r²SCAN single point with band energies, 5 runs (9 atoms, 5×5×5 k-mesh): from 8 s (bands at 1 k-point) to 22 s (bands at 204 k-points) on 4 vCPUs (Intel Xeon), summing to 61 s.", "Together these used 11 vCPU-minutes."]}}